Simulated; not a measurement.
{"material": "perovskite CaTiO₃ with 4 Nd for Ca and 4 Al for Ti in 8 formula units, with its cations in a quasi-random order, stress-free", "wanted": "its permittivity, soft modes and gap, as a capacitor's dielectric", "series": ["perovskite CaTiO₃ with 4 M for Ca and 4 Al for Ti in 8 formula units, with its cations in a quasi-random order, stress-free: M changes", "perovskite ATiO₃ with 4 Nd for A and 4 Al for Ti in 8 formula units, with its cations in a quasi-random order, stress-free: A changes", "perovskite CaTiO₃ with n times 1 Nd for Ca and 1 Al for Ti, with its cations in a quasi-random order, stress-free: the share changes"], "method": "Plane-wave PAW DFT in VASP 6.6.1 (a patched build, r10), at 0 K and without spin, in a neutral periodic cell, Ca₄Nd₄Ti₄Al₄O₂₄. It has a cutoff of 600 eV, mostly the GW potentials, a correction for Pulay stress, and 8 k-points, moved a quarter of a step off Γ. The 4f shell of Nd is held in the core. Its cations' order is the one in that cell whose pair correlations are nearest to a random alloy's. The learned potential PET-MAD searched for distortions from 34 shaken starts, and PBEsol relaxed its lowest 3 minima and went on from the lowest. As the cell repeats, its added Nd and Al atoms form an endless network of sites under 4 Å apart. Each functional relaxed the atoms and the lattice itself, and went on downhill wherever a vibration at Γ was unstable, alone or with a strain, whose stiffness was taken from the learned potential. So only distortions with this cell's period were tried. Force constants are by central differences: along all 117 directions in PBEsol, and along the soft and polar ones (15 in r²SCAN+rVV10 and 18 in the LDA) in the others, with PBEsol's between the rest. Optical permittivities and Born charges are by perturbation theory, which VASP doesn't have for meta-GGAs. So each permittivity that is labelled r²SCAN+rVV10 has that functional's structure and forces, but PBEsol's optical part and Born charges on that structure. For fields of 1 MV/cm, the atoms are relaxed at fixed strain under the field's forces on their zero-field Born charges, with the symmetry that the field leaves. Gaps are on a finer mesh through Γ. A hybrid's is for the r²SCAN+rVV10 structure, as PBEsol's gap there plus the hybrid's change from it on a coarse mesh. The dielectric-dependent hybrid is PBE0 with its share of exact exchange set to 1 over PBEsol's mean optical permittivity there.", "definitions": "Permittivities are relative and at fixed strain, for one domain with classical ions at 0 K, and have no part from moving walls, hopping defects or carriers. a, b and c are the conventional axes of the ideal perovskite structure, as this cell deforms them. Where it shears them, values along a, b and c are along the three perpendicular directions that lie nearest to them. A mean is a third of the trace. A numerical range is for every force constant being 0.1 eV/Å² stiffer or softer, and a permittivity is given as over a value where a direction that carries a dipole is too flat to resolve. The permittivity between two fields is the change in electric displacement over the change in field, each applied to the relaxed cell. An axis's soft mode is the lowest transverse vibration that gives at least a tenth of the ions' permittivity along it, or else the one that gives most. Where several give about a tenth, a slight change in the forces can change which that is. A negative frequency is an imaginary one. A polar distortion is one that allows a polarisation which the ions on their ideal sites wouldn't, and may be only a dopant's off-centring. Shifts are from the nearest ideal sites, less the anions' mean shift. Their polarisation has no part from the electrons, and includes that of the atoms that move around a dopant or vacancy, which isn't ferroelectricity. Space groups hold within 0.012 Å, and coordinations are Hoppe's effective ones. A cell's framework is the bonds of the cations on Ti's sites, up to 1.3 times each one's mean length. The cell counts as its phase while it keeps most of the ideal framework's bonds, gains few others, and keeps roughly its shape, so it may be tilted, distorted, or rebuilt around a dopant.", "known_errors": ["Against measurements, where the first method is judged by marks that were set beforehand. In these checks alone, a cell with any polar distortion counts as having a 1/ε of 0, since none of the measured crystals is ferroelectric.", "1/ε of titanates and KTaO₃ at room temperature, in r²SCAN+rVV10, PBEsol and the LDA: 5 values are off by a mean 46%, 61% and 32%, or with signs −43%, −61% and −12% (mark 20%). That misses. Scored again afterwards, with each polar cell's own permittivity: 5 values are off by a mean 36%, 42% and 32%, or with signs −33%, −41% and −12%.", "1/ε of rutile, titanates and BaZrO₃ under 50 K, in r²SCAN+rVV10, PBEsol and the LDA: 6 values are off by a mean 32%, 49% and 31%, or with signs −27%, −49% and −2.7% (mark 20%). That misses.", "1/ε between undoped oxides or their axes, in r²SCAN+rVV10, PBEsol and the LDA: 20 changes are off by 23%, 24% and 26% of their mean size (mark 50%); the sign is right in 20, 20 and 20 of 20 (mark 80%). That passes. Scored again afterwards, with each polar cell's own permittivity: 20 changes are off by 24%, 26% and 26% of their mean size; the sign is right in 20, 19 and 20 of 20.", "1/ε with doping or alloying, in rutile, perovskites and MgO, where Al in rutile has only a sign, in r²SCAN+rVV10, PBEsol and the LDA: 7 changes are off by 132%, 122% and 136% of their mean size (mark 50%); the sign is right in 8, 5 and 7 of 10 (mark 80%). That misses. Scored again afterwards, with each polar cell's own permittivity: 7 changes are off by 62%, 72% and 63% of their mean size; the sign is right in 8, 6 and 7 of 10.", "Whether a crystal, alloy or strained film is ferroelectric when cold, in r²SCAN+rVV10, PBEsol and the LDA: it's right in 17, 15 and 17 of 19 (mark 80%). That passes.", "SrTiO₃'s permittivity between ±1 MV/cm at room temperature, from a fit that is probably extrapolated, and which of two directions in rutile a field lowers more, in r²SCAN+rVV10, PBEsol and the LDA: 1 value is off by 39%, 54% and 17%, or with signs 39%, 54% and 17% (mark 30%); the sign is right in 1, 1 and 1 of 1 (mark 100%). That misses.", "Undoped oxides' soft modes at room temperature, in r²SCAN+rVV10, PBEsol and the LDA: 11 values are off by a mean 17%, 27% and 15%, or with signs −14%, −27% and −9% (mark 15%). That misses.", "Undoped oxides' lattice constants at room temperature, in r²SCAN+rVV10, PBEsol and the LDA: 12 values are off by a mean 0.2%, 0.3% and 1.2%, or with signs −0.2%, −0.3% and −1.2% (mark 0.5%). That passes.", "Undoped oxides' optical permittivity, which for the first method is PBEsol's on its structure, in r²SCAN+rVV10, PBEsol and the LDA: 7 values are off by a mean 15%, 16% and 15%, or with signs 15%, 16% and 15% (mark 10%). That misses.", "Undoped oxides' gaps, mostly optical ones, in HSE06, the dielectric-dependent hybrid, r²SCAN+rVV10, PBEsol and the LDA: 18 values are off by a mean 8%, 6%, 29%, 42% and 40%, or with signs −2.6%, 3.0%, −29%, −42% and −40% (mark 10%); 11 changes are off by 38%, 20%, 38%, 48% and 43% of their mean size (mark 50%); the sign is right in 10, 11, 10, 9 and 10 of 11 (mark 80%). That passes.", "Undoped CaTiO₃'s permittivity in r²SCAN+rVV10 is about 290 to 590 along its axes, against a measured 170 at room temperature (quoted by Železný and others).", "A ferroelectric cell's permittivity is that of one frozen domain. So a dopant or strain that makes it more polar can lower it here, and yet raise it at room temperature, by bringing the Curie point nearer. No such permittivity has a check against measurements.", "A finer k-mesh moved a soft mode's force constant by up to 0.1 eV/Å² in rutile, anatase and SrTiO₃, which is about 3% of a permittivity of 100, and 30% of one of 1,000. Equivalent axes can differ by as much. Four cases were repeated whole on finer meshes, which moved their gaps by under 1%.", "In the first 63 repeats in Quantum ESPRESSO, with other potentials, PBEsol's 1/ε differed by a median 3%. Soft crystals differed more: KTaO₃'s permittivity was about 330 here and 2,500 there, and BaO's 109 and 75.", "A doped cell is one arrangement, and not an average over them. So the arrangement, and the cell's shape, can decide the sign of a change, and of a trend with the share.", "The learned potential slightly favours polar forms. Of the first 135 cells that were searched again from another seed, two ended lower, by 1 and 4 meV per formula unit. "], "doubts": ["Some of these results are doubtful; see the notes after them."], "static_permittivity_along_a_b_c": {"r²SCAN+rVV10": [40.4, 34.0, 41.0], "PBEsol": [43.4, 35.5, 44.9], "LDA": [37.7, 32.0, 37.6]}, "mean_static_permittivity": {"r²SCAN+rVV10": 38.5, "PBEsol": 41.3, "LDA": 35.8}, "principal_static_permittivities": {"r²SCAN+rVV10": [32.1, 40.9, 42.4], "PBEsol": [33.9, 43.3, 46.5], "LDA": [30.6, 37.7, 39.0]}, "optical_permittivity_along_a_b_c": {"PBEsol on the r²SCAN+rVV10 structure": [5.27, 5.2, 5.19], "PBEsol": [5.25, 5.18, 5.16], "LDA": [5.25, 5.18, 5.16]}, "along c (the most polarisable axis in PBEsol)": {"static_permittivity's_numerical_range": {"r²SCAN+rVV10": [40.2, 42.0], "PBEsol": [43.7, 46.1], "LDA": [36.8, 38.4]}, "permittivity_between_fields_of_±1_MV_per_cm": {"r²SCAN+rVV10": 40.4, "PBEsol": 43.8, "LDA": 37.2}, "polarisation_gained_in_each_field_uC_per_cm2": {"r²SCAN+rVV10": [3.47, 3.5], "PBEsol": [3.76, 3.82], "LDA": [3.19, 3.22]}, "energy_stored_in_each_field_J_per_cm3": {"r²SCAN+rVV10": [1.71, 1.73], "PBEsol": [1.85, 1.89], "LDA": [1.58, 1.6]}}, "soft_mode_along_a_b_c_per_cm": {"r²SCAN+rVV10": [172, 153, 153], "PBEsol": [161, 144, 180], "LDA": [172, 156, 187]}, "its_share_of_the_ions'_permittivity": {"r²SCAN+rVV10": [0.13, 0.15, 0.11], "PBEsol": [0.16, 0.12, 0.12], "LDA": [0.12, 0.12, 0.1]}, "the_cell's_lowest_and_highest_optical_vibration_per_cm": {"PBEsol": [81, 793]}, "gap_eV": {"r²SCAN+rVV10": 2.92, "PBEsol": 2.59, "LDA": 2.61, "HSE06": 4.11, "dielectric-dependent hybrid": 4.32}, "dielectric-dependent_hybrid's_share_of_exact_exchange": 0.192, "space_group": {"r²SCAN+rVV10": "P1, with a polar distortion", "PBEsol": "P1, with a polar distortion", "LDA": "P1, with a polar distortion"}, "a_b_c_A": {"r²SCAN+rVV10": [3.794, 3.788, 3.773], "PBEsol": [3.791, 3.786, 3.773], "LDA": [3.759, 3.753, 3.739]}, "angles_deg": {"r²SCAN+rVV10": [90.0, 89.9, 90.0], "PBEsol": [90.0, 89.9, 90.2], "LDA": [90.0, 89.9, 90.1]}, "volume_per_formula_unit_A3": {"r²SCAN+rVV10": 54.22, "PBEsol": 54.17, "LDA": 52.74}, "mean_polar_shift_of_Ti_along_a_b_c_A": {"r²SCAN+rVV10": [-0.012, -0.025, -0.004], "PBEsol": [-0.009, -0.025, -0.004], "LDA": [-0.012, -0.024, -0.003]}, "polarisation_of_the_ions'_shifts_by_formal_charges_uC_per_cm2": {"r²SCAN+rVV10": 2.0, "PBEsol": 2.2, "LDA": 2.0}, "mean_angle_at_the_anions_that_join_octahedra_deg": {"r²SCAN+rVV10": 159.5, "PBEsol": 158.2, "LDA": 158.3}, "what_explains_them_in_r²SCAN+rVV10": {"by_element": {"Ca": {"mean_bond_A": 2.516, "shortest_bond_A": 2.36, "coordination": 8.5, "largest_shift_A": 0.24, "mean_PBEsol_born_charge_along_a_b_c_e": [2.63, 2.64, 2.55]}, "Nd": {"mean_bond_A": 2.538, "shortest_bond_A": 2.367, "coordination": 9.2, "largest_shift_A": 0.17, "mean_PBEsol_born_charge_along_a_b_c_e": [4.13, 4.09, 3.96]}, "Ti": {"mean_bond_A": 1.939, "shortest_bond_A": 1.88, "coordination": 5.9, "largest_shift_A": 0.07, "mean_PBEsol_born_charge_along_a_b_c_e": [6.0, 5.82, 5.94]}, "Al": {"mean_bond_A": 1.907, "shortest_bond_A": 1.875, "coordination": 6.0, "largest_shift_A": 0.04, "mean_PBEsol_born_charge_along_a_b_c_e": [3.38, 3.38, 3.37]}, "O": {"largest_shift_A": 0.52, "mean_PBEsol_born_charge_along_a_b_c_e": [-2.69, -2.66, -2.64]}}, "framework's_bonds": {"ideal": 48, "lost": 0, "new": 0}, "valence_edge": {"over_the_mean_potential_at_the_oxygen_cores_eV": 122.09, "elements'_shares": {"O": 0.95}}, "conduction_edge": {"over_the_mean_potential_at_the_oxygen_cores_eV": 125.02, "elements'_shares": {"Ti": 0.88, "O": 0.1}}}, "changes": {"from": "perovskite CaTiO₃, stress-free", "1000 over the mean static permittivity": {"r²SCAN+rVV10": 24.0, "PBEsol": 24.0, "LDA": 22.8, "methods_agree_on_the_sign": "yes", "note": "In PBEsol this change is only an estimate, since a direction in the cell that it's compared with is too flat to resolve. With a force constant of 0.02 eV/Å² there, 1000 over that cell's permittivity is 0.2, but it could be from 0 to 0.9."}, "the permittivity between fields of ±1 MV/cm along the most polarisable axis": {"r²SCAN+rVV10": -150.6, "PBEsol": -164.2, "LDA": -111.8, "methods_agree_on_the_sign": "yes"}, "the gap, in eV": {"r²SCAN+rVV10": 0.08, "PBEsol": 0.16, "LDA": 0.19, "HSE06": 0.14, "dielectric-dependent hybrid": 0.46, "methods_agree_on_the_sign": "yes"}}, "r²SCAN+rVV10_structure": {"cell_A": [[7.588, -0.003, 0.008], [-0.003, 7.576, 0.003], [0.008, 0.003, 7.545]], "fractional_positions": {"Ca": "0.9782 0.0053 0.9955; 0.9925 0.9742 0.4993; 0.9806 0.5241 0.9991; 0.5250 0.9810 0.5025", "Nd": "0.0080 0.5018 0.4966; 0.4954 0.9981 0.0000; 0.5070 0.5204 0.0010; 0.5212 0.4936 0.5017", "Ti": "0.2473 0.2419 0.2511; 0.2429 0.2473 0.7506; 0.2460 0.7539 0.7481; 0.7559 0.2449 0.2492", "Al": "0.2477 0.7513 0.2497; 0.7522 0.2474 0.7502; 0.7548 0.7523 0.2493; 0.7532 0.7550 0.7505", "O": "0.3051 0.2816 0.0007; 0.9997 0.2855 0.2045; 0.2254 0.9978 0.2016; 0.1908 0.2144 0.4999; 0.9985 0.2810 0.7947; 0.2265 0.9997 0.8020; 0.2401 0.7019 0.0018; 0.0017 0.7224 0.2707; 0.2760 0.5008 0.2962; 0.2655 0.7938 0.4984; 0.9978 0.7241 0.7300; 0.2735 0.4989 0.7032; 0.7063 0.2284 0.9979; 0.4990 0.2213 0.2964; 0.7779 0.9987 0.2702; 0.7859 0.2817 0.5025; 0.4997 0.2251 0.7050; 0.7757 0.0019 0.7292; 0.7662 0.7711 0.0003; 0.4999 0.7739 0.2286; 0.7213 0.5036 0.2312; 0.7338 0.7281 0.4999; 0.5034 0.7715 0.7702; 0.7224 0.5004 0.7705"}}, "notes_on_the_results": {"doubts": ["In r²SCAN+rVV10, PBEsol and the LDA the cell is polar, so its permittivity may be a frozen ferroelectric's, and far from that at room temperature."]}, "run_times": ["a search with the learned potential PET-MAD, 3 runs (20 to 40 atoms): 71 to 159 s each on 16 vCPUs (AMD EPYC).", "PBEsol relaxation in VASP, 4 runs (40 atoms): 168 to 493 s each on 32 vCPUs (AMD EPYC, Intel Xeon).", "PBEsol forces on displaced atoms in VASP, 13 runs (40 atoms): 1,152 to 2,668 s each on 32 vCPUs (AMD EPYC, Intel Xeon).", "r²SCAN+rVV10 relaxation in VASP (40 atoms): 948 s on 32 vCPUs (Intel Xeon).", "PBEsol permittivity and Born charges by perturbation theory in VASP, 2 runs (40 atoms): 933 to 1,401 s each on 32 vCPUs (AMD EPYC, Intel Xeon).", "r²SCAN+rVV10 forces on displaced atoms in VASP, 6 runs (40 atoms): 671 to 1,342 s each on 32 vCPUs (AMD EPYC).", "r²SCAN+rVV10 relaxation under constant forces in VASP, 2 runs (40 atoms): 737 to 1,087 s each on 32 vCPUs (AMD EPYC).", "r²SCAN+rVV10 levels on a fine mesh in VASP (40 atoms): 529 s on 32 vCPUs (AMD EPYC).", "PBEsol relaxation under constant forces in VASP, 2 runs (40 atoms): 253 to 310 s each on 32 vCPUs (AMD EPYC).", "PBEsol levels on a fine mesh in VASP, 2 runs (40 atoms): 286 to 352 s each on 32 vCPUs (AMD EPYC, Intel Xeon).", "LDA relaxation in VASP (40 atoms): 265 s on 32 vCPUs (AMD EPYC).", "LDA forces on displaced atoms in VASP, 5 runs (40 atoms): 135 to 1,007 s each on 32 vCPUs (AMD EPYC, Intel Xeon).", "LDA permittivity and Born charges by perturbation theory in VASP (40 atoms): 1,341 s on 32 vCPUs (Intel Xeon).", "LDA relaxation under constant forces in VASP, 2 runs (40 atoms): 169 to 228 s each on 32 vCPUs (AMD EPYC, Intel Xeon).", "LDA levels on a fine mesh in VASP (40 atoms): 268 s on 32 vCPUs (Intel Xeon).", "HSE06 single point in VASP, 3 runs (20 to 40 atoms): 289 to 701 s each on 32 vCPUs (AMD EPYC).", "dielectric-dependent hybrid single point in VASP (40 atoms): 655 s on 32 vCPUs (AMD EPYC).", "PBEsol relaxation in VASP, 4 runs (20 atoms): 75 to 237 s each on 16 vCPUs (AMD EPYC, Intel Xeon).", "PBEsol forces on displaced atoms in VASP, 4 runs (20 atoms): 328 to 636 s each on 16 vCPUs (AMD EPYC).", "r²SCAN+rVV10 relaxation in VASP, 4 runs (20 atoms): 366 to 1,280 s each on 16 vCPUs (AMD EPYC).", "PBEsol permittivity and Born charges by perturbation theory in VASP, 2 runs (20 atoms): 369 to 872 s each on 16 vCPUs (AMD EPYC).", "r²SCAN+rVV10 forces on displaced atoms in VASP, 9 runs (20 atoms): 351 to 1,066 s each on 16 vCPUs (AMD EPYC, Intel Xeon).", "LDA relaxation in VASP, 3 runs (20 atoms): 141 to 432 s each on 16 vCPUs (AMD EPYC).", "LDA forces on displaced atoms in VASP, 5 runs (20 atoms): 147 to 623 s each on 16 vCPUs (AMD EPYC, Intel Xeon).", "PBEsol levels on a fine mesh in VASP, 2 runs (20 atoms): 79 to 107 s each on 16 vCPUs (AMD EPYC, Intel Xeon)."]}